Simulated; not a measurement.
{"formula": "C18H20CuN2O10S2", "space_group": "P-1", "property": "electric field gradients and quadrupole couplings", "method": {"name": "r²SCAN+rVV10", "program": "dft", "known_error": "In our tests on 74 crystals, none a known magnet or with a U, 83 quadrupole couplings lay typically 10% from the measured ones, but small ones can be far off, and in four salts with nearly degenerate d orbitals Fe's Mössbauer splittings were mostly 1.6 to 3 times too large."}, "notes": ["The gradients are for atoms at rest. Vzz is the tensor's principal value of largest size. A coupling is the size of eQVzz/h, for the isotope's tabulated quadrupole moment Q (Stone, IAEA, INDC(NDS)-0833, 2021). A site's number counts its element's sites in the structure's order.", "The gradients are those of the magnetic state, whose order, uneven filling of the orbitals or slight distortion can give a site a gradient or an asymmetry that the structure's symmetry forbids. Where it makes a site's atoms differ, the largest is given. An NQR line leaves out the hyperfine field of that order, which would split it.", "Our tests had no ²H, and no ¹⁴N in a molecule. Where water or a CH₃, NH₃ or NH₄ group turns, a measured coupling is an average, and can be far smaller.", "The remaining notes are on the crystal's structure and ground state.", "r²SCAN binds monovalent Cu in oxides too weakly against divalent Cu and the metal, by about 0.1 eV for each Cu atom in our test against measurement. So it makes Cu₂O unstable against CuO and Cu, though the real one is stable.", "Without a U, the gap in r²SCAN+rVV10 of a compound with moments on an open d shell can be several times too narrow.", "r²SCAN+rVV10 can choose the wrong magnetic order, or give one to a crystal that really has none."], "caution": "Some of these results are doubtful; see the notes after them.", "structure": {"cell": {"a": 6.712, "b": 7.114, "c": 11.715, "alpha": 104.28, "beta": 90.98, "gamma": 110.03}, "sites": [["N", "2i", 0.2641, 0.1545, 0.9462], ["H", "2i", 0.0286, 0.2128, 0.4201], ["H", "2i", 0.0813, 0.6588, 0.8087], ["H", "2i", 0.1315, 0.7742, 0.4601], ["H", "2i", 0.2276, 0.9862, 0.5926], ["H", "2i", 0.2041, 0.6265, 0.0098], ["H", "2i", 0.3538, 0.3506, 0.7119], ["H", "2i", 0.3943, 0.2991, 0.3785], ["H", "2i", 0.4209, 0.0571, 0.376], ["H", "2i", 0.4827, 0.1753, 0.0793], ["H", "2i", 0.4949, 0.2656, 0.5121], ["Cu", "1a", 0, 0, 0], ["C", "2i", 0.0052, 0.8741, 0.2012], ["C", "2i", 0.1335, 0.8218, 0.5561], ["C", "2i", 0.2269, 0.2018, 0.8459], ["C", "2i", 0.2211, 0.5053, 0.2144], ["C", "2i", 0.3641, 0.6743, 0.0526], ["C", "2i", 0.3905, 0.3123, 0.7917], ["C", "2i", 0.4006, 0.625, 0.1569], ["C", "2i", 0.4634, 0.2149, 0.9971], ["C", "2i", 0.4871, 0.2246, 0.4156], ["O", "2i", 0.0572, 0.8314, 0.2897], ["O", "2i", 0.0414, 0.4087, 0.1437], ["O", "2i", 0.1344, 0.9816, 0.1412], ["O", "2i", 0.2648, 0.7623, 0.7543], ["O", "2i", 0.2449, 0.499, 0.3167], ["S", "2i", 0.2467, 0.6728, 0.6198]], "relaxed_in": "r²SCAN+rVV10", "starting_structure": "a measured one from the Crystallography Open Database"}, "values": {"sites": {"N": {"Vzz_1e21_V_per_m2": -5.9, "asymmetry": 0.2, "isotope": "14N", "quadrupole_coupling_size_MHz": 2.92, "highest_NQR_line_MHz": 2.33}, "H1": {"Vzz_1e21_V_per_m2": 2.81, "asymmetry": 0.03, "isotope": "2H", "quadrupole_coupling_size_MHz": 0.194, "highest_NQR_line_MHz": 0.147}, "H2": {"Vzz_1e21_V_per_m2": 1.51, "asymmetry": 0.24, "isotope": "2H", "quadrupole_coupling_size_MHz": 0.105, "highest_NQR_line_MHz": 0.085}, "H3": {"Vzz_1e21_V_per_m2": 2.67, "asymmetry": 0.02, "isotope": "2H", "quadrupole_coupling_size_MHz": 0.185, "highest_NQR_line_MHz": 0.139}, "H4": {"Vzz_1e21_V_per_m2": 2.83, "asymmetry": 0.03, "isotope": "2H", "quadrupole_coupling_size_MHz": 0.196, "highest_NQR_line_MHz": 0.148}, "H5": {"Vzz_1e21_V_per_m2": 2.81, "asymmetry": 0.05, "isotope": "2H", "quadrupole_coupling_size_MHz": 0.194, "highest_NQR_line_MHz": 0.148}, "H6": {"Vzz_1e21_V_per_m2": 2.86, "asymmetry": 0.02, "isotope": "2H", "quadrupole_coupling_size_MHz": 0.198, "highest_NQR_line_MHz": 0.149}, "H7": {"Vzz_1e21_V_per_m2": 2.68, "asymmetry": 0.05, "isotope": "2H", "quadrupole_coupling_size_MHz": 0.185, "highest_NQR_line_MHz": 0.141}, "H8": {"Vzz_1e21_V_per_m2": 2.72, "asymmetry": 0.03, "isotope": "2H", "quadrupole_coupling_size_MHz": 0.188, "highest_NQR_line_MHz": 0.143}, "H9": {"Vzz_1e21_V_per_m2": 2.65, "asymmetry": 0.05, "isotope": "2H", "quadrupole_coupling_size_MHz": 0.183, "highest_NQR_line_MHz": 0.14}, "H10": {"Vzz_1e21_V_per_m2": 2.75, "asymmetry": 0.03, "isotope": "2H", "quadrupole_coupling_size_MHz": 0.19, "highest_NQR_line_MHz": 0.144}, "Cu": {"Vzz_1e21_V_per_m2": 3.15, "asymmetry": 0.86, "Vzz_axis": "at 16° to its shortest bond (to O)", "isotope": "63Cu", "quadrupole_coupling_size_MHz": 16.7, "highest_NQR_line_MHz": 9.35}, "C1": {"Vzz_1e21_V_per_m2": 3.27, "asymmetry": 0.44}, "C2": {"Vzz_1e21_V_per_m2": 2.42, "asymmetry": 0.2}, "C3": {"Vzz_1e21_V_per_m2": 2.55, "asymmetry": 0.94}, "C4": {"Vzz_1e21_V_per_m2": 3.48, "asymmetry": 0.71}, "C5": {"Vzz_1e21_V_per_m2": 3.54, "asymmetry": 0.16}, "C6": {"Vzz_1e21_V_per_m2": 3.39, "asymmetry": 0.07}, "C7": {"Vzz_1e21_V_per_m2": 3.23, "asymmetry": 0.34}, "C8": {"Vzz_1e21_V_per_m2": 3.23, "asymmetry": 0.93}, "C9": {"Vzz_1e21_V_per_m2": 2.41, "asymmetry": 0.15}, "O1": {"Vzz_1e21_V_per_m2": -14.0, "asymmetry": 0.16, "isotope": "17O", "quadrupole_coupling_size_MHz": 8.68, "highest_NQR_line_MHz": 2.59}, "O2": {"Vzz_1e21_V_per_m2": 11.8, "asymmetry": 0.19, "isotope": "17O", "quadrupole_coupling_size_MHz": 7.3, "highest_NQR_line_MHz": 2.17}, "O3": {"Vzz_1e21_V_per_m2": 10.2, "asymmetry": 0.68, "isotope": "17O", "quadrupole_coupling_size_MHz": 6.31, "highest_NQR_line_MHz": 1.76}, "O4": {"Vzz_1e21_V_per_m2": 16.9, "asymmetry": 0.21, "isotope": "17O", "quadrupole_coupling_size_MHz": 10.4, "highest_NQR_line_MHz": 3.1}, "O5": {"Vzz_1e21_V_per_m2": -14.5, "asymmetry": 0.09, "isotope": "17O", "quadrupole_coupling_size_MHz": 8.99, "highest_NQR_line_MHz": 2.69}, "S": {"Vzz_1e21_V_per_m2": -20.6, "asymmetry": 0.43, "isotope": "33S", "quadrupole_coupling_size_MHz": 34.6, "highest_NQR_line_MHz": 17.8}}}, "ground_state": {"method": "r²SCAN+rVV10", "program": "dft", "energy_above_hull_meV_per_atom": 219, "magnetic_order": "ferromagnetic", "kind_of_order_is_decided_in_this_method": false}, "notes_on_the_results": {"notes": ["By Löwdin's projections, Cu's d orbitals hold 9.31 electrons, and dxy + dx²−y² − (dxz + dyz)/2 − dz² is +0.27, with z along the axis of Vzz. These counts move charge from anions to cations, so they compare only between sites with like neighbours, and to about 0.03 electron. A positive imbalance makes Vzz more positive, but uneven p orbitals, which aren't counted, often outweigh it.", "Where the asymmetry is near 1, Vzz's sign and axis say little.", "The remaining notes are on the crystal's structure and ground state.", "Its volume ends 8% smaller than in the measured structure from which it began. The calculation leaves out thermal and zero-point expansion.", "The magnetic order is undecided, since the lowest states are too close to rank with confidence."]}, "run_times": {"this_property": ["r²SCAN+rVV10 single point with electric field gradients (53 atoms, 108 k-points, spin-polarised): 81 s on 16 vCPUs (AMD EPYC).", "r²SCAN+rVV10 single point (53 atoms, 108 k-points, spin-polarised): 1.8 min on 16 vCPUs (AMD EPYC).", "Together these used 50 vCPU-minutes."]}}